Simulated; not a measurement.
{"formula": "C12H12FN5O3", "space_group": "P-1", "property": "band gap", "method": {"name": "HSE06, without phonons or spin–orbit coupling, but for the values that name the coupling", "program": "dft", "known_error": "In our tests on crystals of molecules or rare-gas atoms, HSE06's gap was 2 to 4.6 eV narrower than our G₀W₀'s and 3.8 narrower than one measured band gap, though 0.3 above one edge of absorption."}, "notes": ["Coordinates of k are in the reciprocal axes of the conventional cell."], "values": {"band_gap_eV": 4.47, "gap_type": "indirect", "valence_top_at": "zone-boundary point k = (0, 0, 0.5)", "conduction_bottom_at": "zone-boundary point k = (0.5, 0, 0)", "least_direct_gap_eV": 4.52, "least_direct_gap_at": "zone-boundary point k = (0.5, 0, 0)", "band_gap_with_spin_orbit_eV": 4.47}, "structure": {"cell": {"a": 7.067, "b": 8.214, "c": 10.937, "alpha": 109.1, "beta": 90.36, "gamma": 96.13}, "sites": [["C", "2i", 0.0407, 0.3232, 0.2531], ["C", "2i", 0.0259, 0.8041, 0.8624], ["C", "2i", 0.077, 0.2438, 0.794], ["C", "2i", 0.0829, 0.5665, 0.6747], ["C", "2i", 0.2158, 0.8226, 0.9038], ["C", "2i", 0.2403, 0.0532, 0.6776], ["C", "2i", 0.2738, 0.5782, 0.7146], ["C", "2i", 0.3162, 0.9158, 0.5848], ["C", "2i", 0.3354, 0.7096, 0.8296], ["C", "2i", 0.3517, 0.1446, 0.7897], ["C", "2i", 0.3953, 0.4469, 0.6345], ["C", "2i", 0.4076, 0.0108, 0.2725], ["H", "2i", 0.0336, 0.6733, 0.1693], ["H", "2i", 0.0705, 0.111, 0.0791], ["H", "2i", 0.0339, 0.4651, 0.5853], ["H", "2i", 0.1114, 0.8469, 0.4404], ["H", "2i", 0.1883, 0.3399, 0.2865], ["H", "2i", 0.275, 0.9218, 0.9917], ["H", "2i", 0.2805, 0.3653, 0.9506], ["H", "2i", 0.3067, 0.7205, 0.4125], ["H", "2i", 0.2649, 0.043, 0.2619], ["H", "2i", 0.3359, 0.6546, 0.0872], ["H", "2i", 0.3488, 0.5261, 0.1609], ["H", "2i", 0.4362, 0.2184, 0.4473], ["O", "2i", 0.2872, 0.5375, 0.0837], ["O", "2i", 0.3295, 0.3597, 0.5218], ["O", "2i", 0.4507, 0.5729, 0.3164], ["N", "2i", 0.0681, 0.1173, 0.6817], ["N", "2i", 0.2331, 0.815, 0.4738], ["N", "2i", 0.2444, 0.2651, 0.863], ["N", "2i", 0.4704, 0.8819, 0.1821], ["N", "2i", 0.4948, 0.8896, 0.6176], ["F", "2i", 0.48, 0.2649, 0.1281]], "relaxed_in": "r²SCAN+rVV10", "starting_structure": "a measured one from the Crystallography Open Database"}, "ground_state": {"method": "r²SCAN+rVV10", "program": "dft", "energy_above_hull_meV_per_atom": 193, "band_gap_eV": 3.68, "magnetic_order": "none"}, "notes_on_the_results": {"notes": ["Spin–orbit coupling doesn't change the gap in r²SCAN on this structure, and so is taken not to change HSE06's.", "The remaining notes are on the crystal's structure and ground state.", "Its volume ends 8% smaller than in the measured structure from which it began. The calculation leaves out thermal and zero-point expansion."]}, "run_times": {"this_property": ["HSE06 single point with band energies (66 atoms, 12 k-points, bands at 7 k-points): 2.1 min on 16 vCPUs (Intel Xeon).", "r²SCAN single point, 2 runs (66 atoms): 17 s (18 k-points) and 31 s (72 k-points) on 16 vCPUs (Intel Xeon).", "r²SCAN single point with band energies, 3 runs (66 atoms, 18 k-points): from 16 s (bands at 15 k-points) to 33 s (bands at 44 k-points) on 16 vCPUs (Intel Xeon), summing to 82 s.", "r²SCAN+SOC single point with band energies (66 atoms, 18 k-points, with a search for the band edges over many further k-points): 51 s on 16 vCPUs (Intel Xeon).", "Together these used 82 vCPU-minutes.", "Of these, the runs added for a study of the band edges with spin–orbit coupling (methods run: r²SCAN, r²SCAN+SOC) used 48 vCPU-minutes.", "A calculation may also rest on runs that weren't added for it."]}}